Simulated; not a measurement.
{"formula": "CdZnS2", "space_group": "P-4m2", "property": "point defect", "of": {"defect": "Ni on Zn's site"}, "method": {"name": "HSE06 supercell at one k-point, with the atoms held where r²SCAN left them after a search in PBEsol, and corrected for its size", "program": "VASP 6.6.1, with our DFT code for the band gap and the permittivities, and pydefect 0.10.1 for the correction", "known_error": "Twelve levels of V to Ni in five semiconductors, none an oxide or halide, lay 0.2 eV too near the valence band on average and up to 0.75."}, "notes": ["Charges from +4 to −2 were calculated, in a supercell of 48 atoms whose images lie 10.5 Å apart. There, at one k-point, VASP relaxed 29 defect structures with PBEsol, and then, with r²SCAN, the best at each charge that the defect held. A relaxation stops, often at its first step in the second functional, once it is predicted to gain under 4 meV more in the first or 8 meV in the second, and that gain is counted. One that runs out of steps may have up to 50 meV left. The size correction (after Kumagai and Oba) uses a static permittivity of 8.8 to 9.1 by axis.", "Where Ni has a partly filled d or f shell, its levels are less sure, since its structures and spins are r²SCAN's, and a hybrid too can misplace such a shell.", "An electron that might trap itself beside it wasn't sought. Only the nearest neighbours are listed, so longer bonds may be left out.", "The remaining notes are on the crystal's structure and ground state.", "The gap in r²SCAN is typically 20 to 30% too narrow, by our tests."], "caution": "Some of these results are doubtful; see the notes after them.", "structure": {"cell": {"a": 3.953, "c": 5.709}, "sites": [["Cd", "1a", 0, 0, 0], ["Zn", "1c", 0.5, 0.5, 0.5], ["S", "2g", 0, 0.5, 0.276]], "relaxed_in": "r²SCAN", "starting_structure": "a calculated one from the Materials Project"}, "values": {"host_band_gap_eV": 2.54, "stable_charges": [0, -1], "transition_levels": [{"charges": "0/-1", "above_valence_band_eV": 2.28, "below_conduction_band_eV": 0.26}]}, "ground_state": {"method": "r²SCAN", "program": "our DFT code", "energy_above_hull_meV_per_atom": 20, "magnetic_order": "none"}, "notes_on_the_results": {"notes": ["VASP then ran HSE06 on three of the defect's structures and on the perfect cell, with the atoms held. Those are the states that were stable in r²SCAN or might become so, and the hybrid hasn't tested any other charge. The valence-band top is the perfect cell's highest level, moved by r²SCAN's step from its k-point to the true top, and the gap of 2.5 eV is HSE06's by our DFT code.", "As the Fermi level rises through the gap, the defect's charge goes from 0 to −1. (0/−1) lies 2.28 eV above the valence-band top and 0.26 eV below the conduction-band bottom. No positive state was found to be stable in the gap (though the crossing (+1/0) lies only 0.15 eV inside the valence band).", "Counting from the valence-band top, the study from r²SCAN's energies, in the same gap, has (+1/0) at 0.42 eV; (0/−1) at 2.24 eV.", "At a charge of 0, with two unpaired electrons and 88% of the atoms' spin on one Ni, it has 4 S at 2.29 to 2.33 Å, where Zn had 4 S at 2.35 Å. At a charge of −1, with one unpaired electron and 96% of the atoms' spin on one Ni, it has 4 S at 2.28 to 2.32 Å, where Zn had 4 S at 2.35 Å.", "HSE06 often makes so wide a gap too narrow, by a few tenths of an eV or, in the widest, by over 2 eV, so levels may lie further from one edge or both than is given, and one just inside the true gap may be missed.", "The remaining notes are on the crystal's structure and ground state.", "Another structure of this formula, one built by analogy in space group I-42d, lies 12 meV per atom below the crystal."]}, "run_times": {"this_property": ["Our DFT code, r²SCAN single point (4 atoms, 96 k-points): 2 s on 4 vCPUs (Intel Xeon).", "Our DFT code, HSE06 single point (4 atoms, 108 k-points): 6 s on 16 vCPUs (Intel Xeon).", "Our DFT code, r²SCAN single point with band energies (4 atoms, 216 k-points, bands at 4 k-points): 4 s on 4 vCPUs (Intel Xeon).", "Our DFT code, r²SCAN DFPT Γ-point phonons, permittivity and Born charges with their ground state (4 atoms, 150 k-points, 600-point k-mesh for the field's response in a reduced basis): 1.7 min on 4 vCPUs (Intel Xeon).", "pydefect, finite-size charge corrections, 35 runs: 1 to 3 s each on 4 vCPUs, summing to 81 s.", "Its runs, timed or not, include those on the perfect crystal, and the semilocal search for the defect's structures."]}}